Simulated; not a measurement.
{"formula": "Ca5RhPd2", "space_group": "Pbam", "property": "electric field gradients and quadrupole couplings", "method": {"name": "r²SCAN", "program": "our DFT code", "known_error": "In our tests on 74 crystals, 83 quadrupole couplings of various elements lay typically 10% from the measured ones, and within 25% four times in five, though small ones can be far off."}, "notes": ["The gradients are for atoms at rest. Vzz is the tensor's principal value of largest size. A coupling is the size of eQVzz/h, for the isotope's tabulated quadrupole moment Q (Stone, IAEA, INDC(NDS)-0833, 2021). A site's number counts its element's sites in the structure's order.", "The gradient at Pd is what is left of large parts that cancel. In our repeats of gradients over 0.3 × 10²¹ V/m² that passed our other checks, our DFT code's and VASP's sizes differed by over a quarter at 3 of 36 sites of Pd and 12 of 55 of Pt."], "caution": "Some of these results are doubtful; see the notes after them.", "values": {"sites": {"Ca1": {"Vzz_1e21_V_per_m2": 1.81, "asymmetry": 0.37, "Vzz_axis": "at 84° to its shortest bond (to Pd)", "isotope": "43Ca", "quadrupole_coupling_size_MHz": 1.78, "highest_NQR_line_MHz": 0.377}, "Ca2": {"Vzz_1e21_V_per_m2": 0.49, "asymmetry": 0.36, "Vzz_axis": "at 13° to its shortest bond (to Rh)", "isotope": "43Ca", "quadrupole_coupling_size_MHz": 0.481, "highest_NQR_line_MHz": 0.102}, "Ca3": {"Vzz_1e21_V_per_m2": 1.01, "asymmetry": 0.65, "Vzz_axis": "at 86° to its shortest bond (to Rh)", "isotope": "43Ca", "quadrupole_coupling_size_MHz": 1.0, "highest_NQR_line_MHz": 0.205}, "Rh": {"Vzz_1e21_V_per_m2": -6.89, "asymmetry": 0.16}, "Pd": {"Vzz_1e21_V_per_m2": -2.94, "asymmetry": 0.15, "isotope": "105Pd", "quadrupole_coupling_size_MHz": 46.9, "highest_NQR_line_MHz": 14.0}}}, "structure": {"cell": {"a": 7.584, "b": 12.112, "c": 4.474}, "sites": [["Ca", "2a", 0, 0, 0], ["Ca", "4g", 0.1572, 0.2954, 0], ["Ca", "4h", 0.1784, 0.584, 0.5], ["Rh", "2c", 0, 0.5, 0], ["Pd", "4h", 0.0591, 0.8373, 0.5]], "relaxed_in": "r²SCAN", "starting_structure": "a calculated one from the Alexandria database"}, "ground_state": {"method": "r²SCAN", "program": "our DFT code", "energy_above_hull_meV_per_atom": 60, "magnetic_order": "none"}, "notes_on_the_results": {"notes": ["At Rh and Pd, a coarser mesh of k-points may change the gradient by up to a quarter, or by 0.04 × 10²¹ V/m² where it is small."]}, "run_times": {"this_property": ["Our DFT code, r²SCAN single point with electric field gradients, 2 runs (16 atoms): 11 s (504 k-points) and 24 s (240 k-points) on 16 vCPUs."]}}